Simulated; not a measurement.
{"material": "Cr(110) on YF₃(001) (β-YF₃ structure)", "family": "metal films on oxides and halides", "design": {"metal": "Cr(110)", "substrate": "YF3(001)"}, "interface": "Cr(110) on YF₃(001) (β-YF₃ structure)", "metal_structure": "bcc", "model": "A clean film on a clean face, at 0 K. It is strained to a common cell with at least six of its atoms to a layer, and never to a smaller one or a multiple of that, even where the two lattices match, so it usually meets the face at many different sites. The work of adhesion is the work to part them, or twice the metal's surface energy if that is less. The contact angle follows from it by the Young–Dupré equation.", "method": "r²SCAN+rVV10 with PAW at 450 eV, in our DFT code. The learned potential PET-MAD searched for the face's reconstruction and the film's placing, and DFT relaxed the lowest that it found, with the ceramic's lower half held and the film's outer layers rigid. There is no dipole correction. Each material's crystal and surface energy, and an insulator's band edges, were calculated once beforehand, and aren't among this design's timed runs.", "check_against_measurements": {"summary": "The work of adhesion was compared with published wetting, mostly read at second hand (Harding 1970, Ogino 1973, Li 1992, Gladkikh 2015, and others). Nearly all is of liquid drops, whose works were divided by 0.78, the median ratio of the liquids' measured tensions to the calculated surface energies. On 46 pairs, changes were 0.73 J/m² off, against 0.84 for predicting none, but changes of substrate alone were no better than predicting none, and Fe, Co and Ni on silica came out about 1 J/m² too low. So the least change is supported only for a change of metal. A single contact angle, fitted to all pairs, does better, at 0.60. Pairs that reacted in the laboratory were left out, though some are allowed here, such as Ti on MgO. The angle was not scored, and the height and the barrier are unchecked. Three pairs that were found later, on Y₂O₃ and BaTiO₃, were missed by 0.4 to 0.6 J/m², and leave those figures nearly as they are. Only 16 of the listed crystals were compared, so the rest are unchecked, as are films of Sb, Bi and compounds.", "properties": {"work of adhesion": {"bar": "missed, with an error in a change of 0.73 J/m² where at most 0.45 was allowed, and 73% of signs right where 80% were needed", "least_change_taken_as_resolved": "0.8 J/m²"}}, "failed": {"a work of adhesion's change between two substrates": "an error in a change of 0.68 J/m², against a bar of 0.45 and 0.60 for predicting no change"}}, "warnings": ["This method makes chromium far too magnetic, with 2.4 to 2.8 μB inside test films and a lattice constant of 2.945 Å in our DFT code, and 2.7 μB and 2.950 Å for the crystal in VASP, against a measured 0.62 μB and 2.884 Å (as quoted by Harris-Lee et al. 2021, arXiv:2103.02532). Held nonmagnetic, in cells of other strains, its surface energy was a quarter higher, and its work to part about 0.1 J/m² higher on three oxides and 1.0 higher on one nitride. So its values needn't be real chromium's.", "The pair was screened for reactions by a potential with no spin, which can miss this metal's."], "work_of_adhesion_J_per_m2": 0.95, "work_to_part_J_per_m2": 0.95, "work_to_part_before_sides_relax_J_per_m2": 1.54, "work_to_part_by_PET_MAD_J_per_m2": 1.04, "given_back_as_sides_relax_J_per_m2": {"film": 0.09, "ceramic": 0.49}, "contact_angle_degrees": 134, "metal_surface_energy_J_per_m2": 3.13, "ceramic_surface_energy_mean_of_both_faces_J_per_m2": 1.05, "first_layer_above_highest_ceramic_atom_angstrom": 1.57, "first_layer_to_nearest_ceramic_atom": {"Cr–F": {"least_angstrom": 2.05, "mean_angstrom": 2.63, "film_atoms": 14, "film_atoms_near_the_least": 8, "near_means_within_angstrom": 0.35}, "Cr–Y": {"least_angstrom": 2.87, "mean_angstrom": 3.45, "film_atoms": 14, "film_atoms_near_the_least": 3, "near_means_within_angstrom": 0.35}}, "in_the_top_angstrom_of_a_cell_of_the_bare_face": "3 F and 1 Y", "area_angstrom2": 87.0, "film_principal_strains": [0.061, -0.0446], "angle_as_laid_between_film_shortest_in_plane_bond_and_face_shortest_repeat_degrees": 32.8, "k_mesh": [3, 3, 1], "electron_barrier_with_HSE06_edges_eV": 3.47, "ceramic_HSE06_gap_on_its_mesh_eV": 10.32, "barrier_range_over_the_middle_atoms_eV": 0.89, "barrier_definition": "The bulk's HSE06 conduction edge, lined up on the electrostatic potential at the slab's middle atoms, less the slab's r²SCAN+rVV10 Fermi level. The range is the span of those atoms' line-ups. That span is between single sites of a thin, relaxed slab, and isn't the mean's error. In 173 test designs the innermost atoms alone moved the mean by at most about 0.25 eV.", "bulk_HSE06_and_r2SCAN_edges_seconds_on_16_CPUs": 31, "crystals": ["YF₃ is indexed in Pnma, with a = 6.364 Å, b = 6.838 Å, c = 4.347 Å, as DFT relaxed it. It started from the Crystallography Open Database's entry 4124705, which PET-MAD relaxed first."], "structure_relaxed_by_PET_MAD": {"cell_angstrom": [[6.364, 6.838, 0.0], [-6.364, 6.838, 0.0], [0.0, 0.0, 27.144]], "elements": ["F", "F", "F", "F", "F", "F", "Y", "Y", "Y", "Y", "F", "F", "F", "F", "F", "F", "F", "F", "F", "F", "F", "F", "Y", "Y", "Y", "Y", "F", "F", "F", "F", "F", "F", "F", "F", "F", "F", "F", "F", "Y", "Y", "Y", "Y", "F", "F", "F", "F", "F", "F", "F", "F", "F", "F", "F", "F", "Y", "Y", "Y", "Y", "F", "F", "F", "F", "F", "F", "Cr", "Cr", "Cr", "Cr", "Cr", "Cr", "Cr", "Cr", "Cr", "Cr", "Cr", "Cr", "Cr", "Cr", "Cr", "Cr", "Cr", "Cr", "Cr", "Cr", "Cr", "Cr", "Cr", "Cr", "Cr", "Cr", "Cr", "Cr", "Cr", "Cr", "Cr", "Cr", "Cr", "Cr", "Cr", "Cr", "Cr", "Cr", "Cr", "Cr", "Cr", "Cr", "Cr", "Cr", "Cr", "Cr", "Cr", "Cr", "Cr", "Cr", "Cr", "Cr", "Cr", "Cr", "Cr", "Cr"], "positions_angstrom": [[2.521, 3.184, 5.501], [2.521, 10.023, 5.501], [-3.842, 7.071, 5.5], [2.522, 7.071, 5.5], [0.271, 5.128, 6.167], [0.271, 11.967, 6.167], [-2.383, 8.547, 6.3], [3.981, 8.547, 6.3], [2.376, 5.128, 6.665], [-3.988, 5.128, 6.665], [-0.283, 8.548, 6.825], [-0.283, 1.709, 6.825], [-2.026, 10.697, 6.897], [-2.026, 3.858, 6.897], [4.338, 6.398, 6.897], [-2.026, 6.398, 6.897], [1.156, 3.779, 8.04], [1.156, 10.618, 8.04], [1.156, 6.478, 8.039], [-5.208, 6.478, 8.039], [-3.347, 8.548, 8.199], [3.018, 8.548, 8.199], [-0.738, 11.967, 8.245], [-0.738, 5.129, 8.245], [0.832, 1.71, 8.853], [0.832, 8.548, 8.853], [3.321, 5.129, 8.955], [-3.043, 5.129, 8.955], [-1.056, 9.826, 9.094], [-1.056, 2.987, 9.094], [-1.056, 7.271, 9.094], [5.308, 7.271, 9.094], [2.18, 2.977, 10.256], [2.16, 9.82, 10.288], [-4.199, 7.271, 10.271], [2.184, 7.279, 10.268], [0.211, 5.149, 10.428], [0.205, 11.947, 10.461], [-2.317, 8.548, 10.582], [4.06, 8.548, 10.539], [2.418, 5.109, 10.936], [-3.944, 5.146, 10.98], [-0.106, 8.532, 11.15], [-0.128, 1.716, 11.152], [-2.115, 10.672, 11.54], [-2.086, 3.889, 11.391], [4.263, 6.338, 11.476], [-2.072, 6.435, 11.426], [1.229, 3.86, 12.514], [1.312, 10.741, 12.564], [1.411, 6.332, 12.526], [-5.156, 6.391, 12.564], [-3.369, 8.517, 12.545], [3.173, 8.572, 12.527], [-0.65, 11.93, 12.786], [-0.671, 5.149, 12.692], [0.908, 1.717, 13.152], [1.098, 8.525, 13.059], [3.896, 4.894, 14.235], [-2.597, 5.27, 13.749], [-0.723, 9.737, 13.635], [-0.945, 3.145, 13.67], [-0.571, 7.16, 13.673], [5.404, 7.231, 13.616], [3.983, 12.504, 15.683], [2.274, 8.419, 15.898], [6.81, 11.416, 15.884], [1.274, 13.289, 15.879], [-0.469, 9.631, 15.722], [-1.291, 14.469, 15.679], [3.054, 17.203, 15.774], [6.271, 13.686, 15.72], [4.66, 9.711, 15.65], [2.657, 6.161, 15.751], [3.518, 14.726, 15.843], [1.694, 10.874, 15.824], [0.975, 15.787, 16.005], [-0.999, 11.807, 15.861], [4.988, 14.296, 17.614], [3.155, 10.427, 17.603], [7.69, 13.35, 17.614], [2.275, 15.268, 17.695], [0.412, 11.356, 17.671], [5.832, 9.416, 17.657], [-2.328, 12.386, 17.651], [5.394, 11.856, 17.619], [3.606, 7.978, 17.669], [1.815, 17.784, 17.64], [2.696, 12.817, 17.629], [0.834, 8.919, 17.631], [-0.047, 13.797, 17.657], [4.484, 16.751, 17.613], [4.049, 12.353, 19.562], [2.23, 8.446, 19.562], [6.776, 11.376, 19.562], [1.321, 13.33, 19.562], [-0.497, 9.422, 19.562], [-1.406, 14.307, 19.562], [3.14, 17.238, 19.562], [6.322, 13.819, 19.562], [4.504, 9.911, 19.562], [2.685, 6.003, 19.562], [3.594, 14.796, 19.562], [1.776, 10.888, 19.562], [0.867, 15.772, 19.562], [-0.952, 11.865, 19.562], [4.958, 14.307, 21.644], [3.14, 10.399, 21.644], [7.686, 13.33, 21.644], [2.23, 15.284, 21.644], [0.412, 11.376, 21.644], [5.867, 9.422, 21.644], [-2.316, 12.353, 21.644], [5.413, 11.865, 21.644], [3.594, 7.957, 21.644], [1.776, 17.726, 21.644], [2.685, 12.842, 21.644], [0.867, 8.934, 21.644], [-0.042, 13.819, 21.644], [4.504, 16.749, 21.644]]}, "structure_relaxed_by_DFT": {"cell_angstrom": [[6.364, 6.838, 0.0], [-6.364, 6.838, 0.0], [0.0, 0.0, 27.144]], "elements": ["F", "F", "F", "F", "F", "F", "Y", "Y", "Y", "Y", "F", "F", "F", "F", "F", "F", "F", "F", "F", "F", "F", "F", "Y", "Y", "Y", "Y", "F", "F", "F", "F", "F", "F", "F", "F", "F", "F", "F", "F", "Y", "Y", "Y", "Y", "F", "F", "F", "F", "F", "F", "F", "F", "F", "F", "F", "F", "Y", "Y", "Y", "Y", "F", "F", "F", "F", "F", "F", "Cr", "Cr", "Cr", "Cr", "Cr", "Cr", "Cr", "Cr", "Cr", "Cr", "Cr", "Cr", "Cr", "Cr", "Cr", "Cr", "Cr", "Cr", "Cr", "Cr", "Cr", "Cr", "Cr", "Cr", "Cr", "Cr", "Cr", "Cr", "Cr", "Cr", "Cr", "Cr", "Cr", "Cr", "Cr", "Cr", "Cr", "Cr", "Cr", "Cr", "Cr", "Cr", "Cr", "Cr", "Cr", "Cr", "Cr", "Cr", "Cr", "Cr", "Cr", "Cr", "Cr", "Cr", "Cr", "Cr"], "positions_angstrom": [[2.521, 3.184, 5.501], [2.521, 10.023, 5.501], [-3.842, 7.071, 5.5], [2.522, 7.071, 5.5], [0.271, 5.128, 6.167], [0.271, 11.967, 6.167], [-2.383, 8.547, 6.3], [3.981, 8.547, 6.3], [2.376, 5.128, 6.665], [-3.988, 5.128, 6.665], [-0.283, 8.548, 6.825], [-0.283, 1.709, 6.825], [-2.026, 10.697, 6.897], [-2.026, 3.858, 6.897], [4.338, 6.398, 6.897], [-2.026, 6.398, 6.897], [1.156, 3.779, 8.04], [1.156, 10.618, 8.04], [1.156, 6.478, 8.039], [-5.208, 6.478, 8.039], [-3.347, 8.548, 8.199], [3.018, 8.548, 8.199], [-0.738, 11.967, 8.245], [-0.738, 5.129, 8.245], [0.832, 1.71, 8.853], [0.832, 8.548, 8.853], [3.321, 5.129, 8.955], [-3.043, 5.129, 8.955], [-1.056, 9.826, 9.094], [-1.056, 2.987, 9.094], [-1.056, 7.271, 9.094], [5.308, 7.271, 9.094], [2.186, 2.978, 10.22], [2.164, 9.829, 10.252], [-4.185, 7.269, 10.231], [2.179, 7.277, 10.231], [0.214, 5.151, 10.369], [0.212, 11.945, 10.391], [-2.316, 8.548, 10.585], [4.059, 8.552, 10.521], [2.409, 5.107, 10.942], [-3.92, 5.155, 11.01], [-0.096, 8.544, 11.111], [-0.119, 1.71, 11.096], [-2.12, 10.677, 11.483], [-2.071, 3.895, 11.317], [4.251, 6.336, 11.409], [-2.051, 6.437, 11.367], [1.215, 3.854, 12.437], [1.292, 10.749, 12.499], [1.375, 6.344, 12.469], [-5.188, 6.405, 12.455], [-3.381, 8.515, 12.508], [3.159, 8.574, 12.459], [-0.669, 11.944, 12.723], [-0.677, 5.14, 12.673], [0.887, 1.72, 13.141], [1.109, 8.544, 13.058], [3.91, 4.866, 14.192], [-2.654, 5.266, 13.617], [-0.732, 9.792, 13.596], [-0.988, 3.104, 13.559], [-0.631, 7.186, 13.609], [5.37, 7.214, 13.54], [3.96, 12.326, 15.642], [2.216, 8.462, 15.848], [6.787, 11.346, 15.827], [1.258, 13.32, 15.824], [-0.537, 9.463, 15.699], [-1.301, 14.367, 15.62], [3.071, 17.204, 15.74], [6.262, 13.785, 15.641], [4.543, 9.872, 15.614], [2.666, 6.077, 15.732], [3.516, 14.78, 15.795], [1.714, 10.844, 15.745], [0.915, 15.762, 15.988], [-1.005, 11.922, 15.895], [4.942, 14.288, 17.815], [3.133, 10.402, 17.83], [7.663, 13.335, 17.842], [2.242, 15.284, 17.899], [0.386, 11.357, 17.866], [5.827, 9.409, 17.877], [-2.349, 12.366, 17.88], [5.383, 11.86, 17.819], [3.607, 7.968, 17.833], [1.774, 17.74, 17.885], [2.665, 12.823, 17.843], [0.831, 8.92, 17.843], [-0.065, 13.808, 17.886], [4.48, 16.742, 17.847], [4.032, 12.348, 19.94], [2.213, 8.441, 19.94], [6.759, 11.372, 19.94], [1.304, 13.325, 19.94], [-0.514, 9.418, 19.94], [-1.424, 14.302, 19.94], [3.122, 17.233, 19.94], [6.304, 13.814, 19.94], [4.486, 9.906, 19.94], [2.668, 5.999, 19.94], [3.577, 14.791, 19.94], [1.759, 10.883, 19.94], [0.849, 15.768, 19.94], [-0.969, 11.86, 19.94], [4.941, 14.302, 22.022], [3.122, 10.395, 22.022], [7.668, 13.325, 22.022], [2.213, 15.279, 22.022], [0.395, 11.372, 22.022], [5.85, 9.418, 22.022], [-2.333, 12.348, 22.022], [5.395, 11.86, 22.022], [3.577, 7.952, 22.022], [1.759, 17.722, 22.022], [2.668, 12.837, 22.022], [0.849, 8.929, 22.022], [-0.06, 13.814, 22.022], [4.486, 16.745, 22.022]]}, "notes_on_the_results": {"warnings": ["The ceramic's top, from which the height is taken, is at its highest F, and 0.35 Å above the bare face's. Of the atoms in its outer 1 Å, 2 of 6 F have risen by 0.44 to 1.01 Å and 4 of 6 F have sunk by 0.23 to 0.30 Å. The rest have kept their heights within 0.1 Å."]}, "run_times": ["search of a film's placings with PET-MAD (120 atoms): 247 s on 16 vCPUs (AMD EPYC).", "r²SCAN+rVV10 relaxation of a slab in our DFT code (120 atoms): 383 s on 60 vCPUs (AMD EPYC).", "r²SCAN+rVV10 relaxation of a slab in our DFT code, 5 runs (56 to 64 atoms): 75 to 563 s each on 16 vCPUs (AMD EPYC, Intel Xeon).", "r²SCAN+rVV10 levels of a slab in our DFT code (120 atoms): 99 s on 60 vCPUs (AMD EPYC)."]}